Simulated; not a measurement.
{"material": "amorphous Sm₀.₆Lu₀.₄O₁.₀₉N₀.₂₇ on 4H-SiC", "family": "amorphous insulators on GaN and silicon carbide", "design": {"channel": "4H-SiC", "host": "Sm", "guest": "Lu", "share": 0.4, "nitrogen": 0.2}, "what": "one cell of amorphous Sm₀.₆Lu₀.₄O₁.₀₉N₀.₂₇", "formula": "Lu17Sm25N12O45", "method": "Quenched from the melt with the learned potential PET-MAD, which also gave the vibrations, and relaxed with its cell in r²SCAN (our DFT code). The gap with vibrations is from one snapshot, so its difference from the gap at rest is noisy. A gap is at Γ. It passes over one filled level for every 20 anions, and up to as many empty ones that are spread over fewer than ten atoms. The optical permittivity is from r²SCAN in VASP.", "check_against_measurements": {"summary": "Barriers for holes were compared with 18 photoemission values from three groups, mostly of simple oxides on GaN. A change of insulator within one group's values was 0.63 eV off, against 1.03 eV for predicting no change, but among the metal oxides alone it was hardly better than predicting no change. Barriers for electrons failed the same check (1.6 eV off, no better than no change), and oxynitrides, the interface's own dipole and the other properties are unchecked.", "properties": {"barrier for holes": {"bar": "missed, with an error in a change of 0.63 eV, where 0.5 was allowed and predicting no change gives 1.03", "least_change_taken_as_resolved": "0.65 eV"}}, "failed": {"barrier for electrons": "an error in a change of 1.63 eV, against a bar of 0.50 and 1.60 for predicting no change"}}, "known_limit": "Against 12 measured cases on GaN and SiC, ten of this method's conduction edges were within about 0.8 eV, as often high as low. MgO's was about 3 eV too low, and that of an oxide of Al and Ti 1.5 eV too high. So a change in the barrier for electrons between insulators was no better than predicting none. Where our DFT code holds a lanthanide's 4f shell in the core, it uses pslibrary's PAW files with an added f projector. That projector was set by agreement with VASP, so a repeat in VASP isn't wholly independent.", "caveats": ["The learned potential treated Sm as Y. DFT has Sm with its 4f shell in the core, so the edges leave out any 4f levels.", "By our own rule, a cell is partly crystallised if its cations' strongest Bragg peak is over half a perfect crystal's. Glassy ones have 0.15 to 0.4 of it, and some lie between.", "The hybrid's gaps of these glasses can miss those of real films by about 2 eV either way. Silica's is 9.9 eV against a measured 8.9 (Afanas'ev and Stesmans, 2000), and MgO's barriers on GaN are 2.3 eV for holes and 0.1 for electrons, against a measured 1.2 and 2.8 (Supardan and colleagues, 2019)."], "quench_ps": 13.8, "partly_crystallised": false, "density_g_cm3": 8.013, "optical_permittivity_zz": 4.55, "gap_ev": {"r2scan": 2.65, "hse06": 3.39, "dielectric_dependent_pbe0": 3.892, "dielectric_dependent_pbe0_with_vibrations": 3.832}, "cations": {"Lu": {"anions_around": 5.882, "median_bond_angstrom": 2.251}, "Sm": {"anions_around": 5.92, "median_bond_angstrom": 2.382}}, "largest_force_left_ev_angstrom": 0.05, "structure_from_learned_potential": {"lattice_angstrom": [[11.463, 0.0, 0.0], [0.0, 11.463, 0.0], [0.0, 0.0, 11.463]], "sites_fractional": [["O", 0.3732, 0.4414, 0.8105], ["Lu", 0.9953, 0.6704, 0.5366], ["Lu", 0.5717, 0.0016, 0.9998], ["Lu", 0.5347, 0.7079, 0.9586], ["O", 0.1262, 0.4467, 0.8806], ["O", 0.5886, 0.1601, 0.0958], ["Sm", 0.7481, 0.6943, 0.7501], ["Lu", 0.2374, 0.7207, 0.7182], ["Lu", 0.029, 0.4049, 0.4583], ["Sm", 0.3984, 0.0823, 0.6837], ["O", 0.9058, 0.7895, 0.4244], ["N", 0.634, 0.5737, 0.8658], ["Lu", 0.3398, 0.9477, 0.2219], ["Sm", 0.013, 0.3753, 0.0476], ["O", 0.3638, 0.4787, 0.5686], ["O", 0.0207, 0.3515, 0.641], ["O", 0.0917, 0.8147, 0.6071], ["O", 0.0276, 0.043, 0.4737], ["Sm", 0.4902, 0.3046, 0.16], ["N", 0.3774, 0.5425, 0.31], ["Sm", 0.9198, 0.1303, 0.8926], ["Lu", 0.3081, 0.8889, 0.9448], ["O", 0.638, 0.4125, 0.5856], ["O", 0.3656, 0.7175, 0.8624], ["N", 0.9571, 0.9447, 0.9534], ["Sm", 0.712, 0.2844, 0.9837], ["O", 0.1114, 0.5736, 0.4102], ["Sm", 0.258, 0.1951, 0.9501], ["O", 0.8277, 0.8603, 0.6753], ["Lu", 0.967, 0.4861, 0.7774], ["N", 0.3194, 0.3369, 0.071], ["O", 0.8641, 0.5837, 0.6346], ["Sm", 0.4879, 0.3888, 0.4521], ["O", 0.1304, 0.5771, 0.6649], ["O", 0.4529, 0.0375, 0.3337], ["N", 0.5412, 0.9644, 0.6135], ["O", 0.6543, 0.8554, 0.8852], ["Lu", 0.8703, 0.9592, 0.5155], ["O", 0.072, 0.1867, 0.0058], ["Sm", 0.2422, 0.4094, 0.244], ["N", 0.8672, 0.3748, 0.9061], ["Sm", 0.0961, 0.1584, 0.6245], ["Sm", 0.5607, 0.596, 0.2319], ["O", 0.7139, 0.111, 0.8874], ["Sm", 0.8104, 0.8308, 0.0093], ["O", 0.4172, 0.0359, 0.8718], ["Lu", 0.9963, 0.6009, 0.2474], ["O", 0.6368, 0.4683, 0.3524], ["O", 0.2438, 0.2122, 0.7487], ["Lu", 0.5197, 0.7938, 0.5252], ["O", 0.461, 0.2034, 0.5406], ["N", 0.8975, 0.664, 0.8936], ["Sm", 0.0356, 0.1665, 0.3245], ["N", 0.6281, 0.719, 0.3718], ["O", 0.7063, 0.9406, 0.1273], ["O", 0.1957, 0.0492, 0.2993], ["O", 0.0568, 0.3566, 0.2554], ["N", 0.2781, 0.8015, 0.3396], ["O", 0.4478, 0.8692, 0.0709], ["Lu", 0.7727, 0.5491, 0.9969], ["N", 0.9656, 0.0662, 0.7239], ["O", 0.4315, 0.6073, 0.0756], ["O", 0.8989, 0.2778, 0.4144], ["O", 0.6714, 0.2284, 0.3704], ["O", 0.2643, 0.0419, 0.0582], ["Sm", 0.7655, 0.2755, 0.5449], ["Sm", 0.2326, 0.4054, 0.6965], ["Sm", 0.3182, 0.1535, 0.4146], ["Sm", 0.0746, 0.995, 0.0999], ["N", 0.1478, 0.567, 0.1195], ["Lu", 0.1726, 0.9096, 0.4603], ["Sm", 0.7912, 0.3852, 0.2682], ["O", 0.6411, 0.4188, 0.1118], ["Lu", 0.29, 0.6235, 0.4529], ["O", 0.3878, 0.2961, 0.3154], ["Lu", 0.9947, 0.8893, 0.7704], ["O", 0.1932, 0.8308, 0.0888], ["Lu", 0.5895, 0.0713, 0.4593], ["Sm", 0.2916, 0.6875, 0.1832], ["O", 0.9378, 0.0466, 0.2221], ["Sm", 0.3008, 0.5023, 0.9698], ["N", 0.6059, 0.6643, 0.6216], ["O", 0.9337, 0.7524, 0.1521], ["O", 0.153, 0.8198, 0.8492], ["O", 0.7394, 0.9773, 0.3781], ["O", 0.2553, 0.0386, 0.5657], ["O", 0.8829, 0.5237, 0.3923], ["Sm", 0.6923, 0.9878, 0.7341], ["O", 0.8292, 0.2498, 0.1277], ["O", 0.1637, 0.2703, 0.4563], ["O", 0.3453, 0.7524, 0.5774], ["Sm", 0.0612, 0.7138, 0.9988], ["Sm", 0.5267, 0.5144, 0.7148], ["Lu", 0.7134, 0.5832, 0.4865], ["O", 0.6833, 0.6888, 0.0984], ["Sm", 0.7516, 0.0984, 0.2223], ["O", 0.7458, 0.0991, 0.5842], ["O", 0.8877, 0.4958, 0.1422], ["Sm", 0.7665, 0.8117, 0.2828]]}, "structure_after_r2scan": {"lattice_angstrom": [[11.434, 0.277, -0.002], [0.277, 11.955, -0.036], [-0.002, -0.036, 11.561]], "sites_fractional": [["O", 0.3794, 0.4257, 0.8209], ["Lu", 0.9839, 0.6857, 0.5444], ["Lu", 0.5798, 0.9958, 0.9951], ["Lu", 0.5348, 0.719, 0.9673], ["O", 0.1148, 0.4576, 0.8893], ["O", 0.5895, 0.1476, 0.0952], ["Sm", 0.7387, 0.7098, 0.7465], ["Lu", 0.265, 0.7406, 0.7005], ["Lu", 0.0103, 0.4078, 0.4607], ["Sm", 0.4033, 0.0651, 0.693], ["O", 0.8985, 0.783, 0.42], ["N", 0.6313, 0.5942, 0.867], ["Lu", 0.3434, 0.9562, 0.22], ["Sm", 0.0089, 0.3756, 0.0433], ["O", 0.3269, 0.5475, 0.5911], ["O", 0.0329, 0.3744, 0.6454], ["O", 0.1008, 0.8136, 0.58], ["O", 0.0266, 0.0426, 0.4707], ["Sm", 0.514, 0.2851, 0.2028], ["N", 0.3661, 0.5576, 0.3228], ["Sm", 0.9333, 0.103, 0.9391], ["Lu", 0.3092, 0.8905, 0.9352], ["O", 0.6238, 0.4253, 0.5959], ["O", 0.387, 0.7301, 0.843], ["N", 0.9792, 0.9121, 0.9475], ["Sm", 0.703, 0.2809, 0.9735], ["O", 0.0957, 0.5767, 0.4262], ["Sm", 0.2676, 0.1773, 0.9646], ["O", 0.8595, 0.8575, 0.6658], ["Lu", 0.9368, 0.4829, 0.7752], ["N", 0.3289, 0.3168, 0.0995], ["O", 0.8576, 0.5834, 0.6297], ["Sm", 0.4574, 0.4435, 0.4697], ["O", 0.1238, 0.6289, 0.7389], ["O", 0.4561, 0.0373, 0.3356], ["N", 0.5602, 0.9492, 0.6151], ["O", 0.6624, 0.8571, 0.8809], ["Lu", 0.8775, 0.9506, 0.4986], ["O", 0.0806, 0.2046, 0.0005], ["Sm", 0.231, 0.4066, 0.2616], ["N", 0.8491, 0.386, 0.9052], ["Sm", 0.0903, 0.172, 0.6404], ["Sm", 0.5612, 0.5835, 0.2306], ["O", 0.7206, 0.1015, 0.8976], ["Sm", 0.8259, 0.8097, 0.0015], ["O", 0.4189, 0.0426, 0.8892], ["Lu", 0.9907, 0.5985, 0.2446], ["O", 0.6299, 0.4494, 0.3632], ["O", 0.2412, 0.222, 0.7591], ["Lu", 0.5253, 0.7916, 0.5204], ["O", 0.4895, 0.1843, 0.5548], ["N", 0.8876, 0.6414, 0.8934], ["Sm", 0.0392, 0.1651, 0.316], ["N", 0.6226, 0.7034, 0.3733], ["O", 0.7126, 0.9289, 0.1189], ["O", 0.2107, 0.0624, 0.3129], ["O", 0.0333, 0.3607, 0.2582], ["N", 0.2365, 0.8211, 0.3014], ["O", 0.4524, 0.8721, 0.0686], ["Lu", 0.7636, 0.5432, 0.9923], ["N", 0.969, 0.0722, 0.7485], ["O", 0.4365, 0.6059, 0.0707], ["O", 0.8852, 0.2826, 0.4257], ["O", 0.6566, 0.2086, 0.341], ["O", 0.2404, 0.0095, 0.0676], ["Sm", 0.7123, 0.2696, 0.5163], ["Sm", 0.2173, 0.429, 0.7168], ["Sm", 0.3275, 0.1651, 0.4292], ["Sm", 0.0723, 0.9059, 0.1335], ["N", 0.148, 0.5481, 0.1265], ["Lu", 0.1864, 0.9255, 0.4631], ["Sm", 0.801, 0.3817, 0.2598], ["O", 0.637, 0.4099, 0.1175], ["Lu", 0.2627, 0.658, 0.4391], ["O", 0.3907, 0.3196, 0.3515], ["Lu", 0.0265, 0.9042, 0.7604], ["O", 0.1946, 0.7801, 0.0214], ["Lu", 0.5939, 0.0496, 0.4625], ["Sm", 0.2821, 0.6844, 0.1669], ["O", 0.9502, 0.043, 0.2015], ["Sm", 0.3205, 0.4722, 0.9934], ["N", 0.5996, 0.6641, 0.6189], ["O", 0.9425, 0.7557, 0.1633], ["O", 0.2171, 0.8997, 0.7754], ["O", 0.7415, 0.9667, 0.3685], ["O", 0.2535, 0.0563, 0.5704], ["O", 0.8713, 0.5248, 0.383], ["Sm", 0.7268, 0.9968, 0.733], ["O", 0.8337, 0.2425, 0.1141], ["O", 0.1576, 0.2827, 0.4463], ["O", 0.3378, 0.792, 0.5379], ["Sm", 0.0809, 0.651, 0.9373], ["Sm", 0.517, 0.5338, 0.732], ["Lu", 0.7106, 0.5705, 0.4913], ["O", 0.681, 0.6843, 0.104], ["Sm", 0.7541, 0.0861, 0.2111], ["O", 0.7547, 0.0925, 0.5676], ["O", 0.8786, 0.5058, 0.1406], ["Sm", 0.7556, 0.798, 0.2759]]}, "run_times": ["r²SCAN and HSE06 on the channel's crystal in our DFT code (8 atoms): 8 s on 16 vCPUs (Intel Xeon).", "melt, quench and vibrations of the glass with PET-MAD, 6 runs (99 atoms): 1,732 to 2,058 s each on 4 vCPUs (AMD EPYC).", "r²SCAN relaxation of the glass in our DFT code, 6 runs (99 atoms): 402 to 1,537 s each on 16 vCPUs (Intel Xeon).", "levels of the glass in our DFT code, once with HSE06 and twice with dielectric-dependent PBE0, 6 runs (99 atoms): 718 to 1,061 s each on 16 vCPUs (Intel Xeon).", "melt and quench of the insulator on the channel with PET-MAD, 10 runs (273 atoms): 756 to 3,607 s each on 16 vCPUs (AMD EPYC, Intel Xeon).", "r²SCAN relaxation of the stack in our DFT code, 10 runs (369 atoms): 290 to 799 s each on 16 vCPUs (Intel Xeon)."]}